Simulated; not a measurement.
{"formula": "C32H24Cl2Cu2N4O6", "space_group": "P-1", "property": "electric field gradients and quadrupole couplings", "method": {"name": "r²SCAN+rVV10", "program": "dft", "known_error": "In our tests on 74 crystals, none a known magnet or with a U, 83 quadrupole couplings lay typically 10% from the measured ones, but small ones can be far off, and in four salts with nearly degenerate d orbitals Fe's Mössbauer splittings were mostly 1.6 to 3 times too large."}, "notes": ["The gradients are for atoms at rest. Vzz is the tensor's principal value of largest size. A coupling is the size of eQVzz/h, for the isotope's tabulated quadrupole moment Q (Stone, IAEA, INDC(NDS)-0833, 2021). A site's number counts its element's sites in the structure's order.", "The gradients are those of the magnetic state, whose order, uneven filling of the orbitals or slight distortion can give a site a gradient or an asymmetry that the structure's symmetry forbids. Where it makes a site's atoms differ, the largest is given. An NQR line leaves out the hyperfine field of that order, which would split it.", "Our tests had no ²H, and no ¹⁴N in a molecule. Where water or a CH₃, NH₃ or NH₄ group turns, a measured coupling is an average, and can be far smaller.", "The remaining notes are on the crystal's structure and ground state.", "r²SCAN binds monovalent Cu in oxides too weakly against divalent Cu and the metal, by about 0.1 eV for each Cu atom in our test against measurement. So it makes Cu₂O unstable against CuO and Cu, though the real one is stable. r²SCAN binds monovalent Cu in halides too weakly against divalent Cu and the metal, by 0.3 to 0.5 eV for each Cu atom in our tests against measurement. So it makes the real CuCl, CuBr and CuI unstable, and halides with less Cu too stable.", "Without a U, the gap in r²SCAN+rVV10 of a compound with moments on an open d shell can be several times too narrow.", "r²SCAN+rVV10 can choose the wrong magnetic order, or give one to a crystal that really has none."], "caution": "Some of these results are doubtful; see the notes after them.", "structure": {"cell": {"a": 8.587, "b": 9.646, "c": 10.27, "alpha": 61.73, "beta": 69.23, "gamma": 77.85}, "sites": [["N", "2i", 0.1833, 0.2234, 0.2069], ["N", "2i", 0.2919, 0.3581, 0.3278], ["H", "2i", -0.0121, 0.1492, 0.1908], ["H", "2i", 0.0122, 0.3124, 0.6389], ["H", "2i", 0.1273, 0.772, 0.367], ["H", "2i", 0.1607, 0.0911, 0.9665], ["H", "2i", 0.1857, 0.6508, 1.0057], ["H", "2i", 0.2019, 0.0089, 0.6446], ["H", "2i", 0.2435, 0.469, 0.4685], ["H", "2i", 0.2501, 0.5271, 0.818], ["H", "2i", 0.2875, 0.7786, 0.1156], ["H", "2i", 0.4048, 0.1367, 0.6689], ["H", "2i", 0.468, 0.1335, 0.8647], ["H", "2i", 0.4656, 0.4482, 0.6266], ["Cu", "2i", 0.0667, 0.2831, 0.3822], ["C", "2i", 0.1205, 0.1665, 0.1424], ["C", "2i", 0.2193, 0.1325, 0.0183], ["C", "2i", 0.2633, 0.8478, 0.4738], ["C", "2i", 0.3149, 0.6821, 0.9597], ["C", "2i", 0.3329, 0.003, 0.5833], ["C", "2i", 0.3383, 0.4391, 0.381], ["C", "2i", 0.348, 0.2486, 0.1518], ["C", "2i", 0.3711, 0.7522, 0.0216], ["C", "2i", 0.3782, 0.559, 0.7793], ["C", "2i", 0.3877, 0.1554, 0.9625], ["C", "2i", 0.3856, 0.9272, 0.4868], ["C", "2i", 0.4062, 0.3217, 0.2167], ["C", "2i", 0.4255, 0.6407, 0.8405], ["C", "2i", 0.4463, 0.0751, 0.5965], ["C", "2i", 0.4575, 0.2139, 0.0306], ["C", "2i", 0.4973, 0.5171, 0.6708], ["O", "2i", 0.0045, 0.7633, 0.3937], ["O", "2i", 0.1225, 0.8268, 0.5783], ["O", "2i", 0.3039, 0.8084, 0.3658], ["Cl", "2i", 0.0557, 0.4447, 0.7298]], "relaxed_in": "r²SCAN+rVV10", "starting_structure": "a measured one from the Crystallography Open Database"}, "values": {"sites": {"N1": {"Vzz_1e21_V_per_m2": -5.72, "asymmetry": 0.07, "isotope": "14N", "quadrupole_coupling_size_MHz": 2.82, "highest_NQR_line_MHz": 2.17}, "N2": {"Vzz_1e21_V_per_m2": -5.32, "asymmetry": 0.05, "isotope": "14N", "quadrupole_coupling_size_MHz": 2.63, "highest_NQR_line_MHz": 2.0}, "H1": {"Vzz_1e21_V_per_m2": 2.82, "asymmetry": 0.05, "isotope": "2H", "quadrupole_coupling_size_MHz": 0.195, "highest_NQR_line_MHz": 0.149}, "H2": {"Vzz_1e21_V_per_m2": 3.23, "asymmetry": 0.11, "isotope": "2H", "quadrupole_coupling_size_MHz": 0.223, "highest_NQR_line_MHz": 0.173}, "H3": {"Vzz_1e21_V_per_m2": 2.59, "asymmetry": 0.16, "isotope": "2H", "quadrupole_coupling_size_MHz": 0.179, "highest_NQR_line_MHz": 0.142}, "H4": {"Vzz_1e21_V_per_m2": 2.9, "asymmetry": 0.07, "isotope": "2H", "quadrupole_coupling_size_MHz": 0.2, "highest_NQR_line_MHz": 0.154}, "H5": {"Vzz_1e21_V_per_m2": 2.74, "asymmetry": 0.06, "isotope": "2H", "quadrupole_coupling_size_MHz": 0.189, "highest_NQR_line_MHz": 0.145}, "H6": {"Vzz_1e21_V_per_m2": 2.88, "asymmetry": 0.04, "isotope": "2H", "quadrupole_coupling_size_MHz": 0.199, "highest_NQR_line_MHz": 0.152}, "H7": {"Vzz_1e21_V_per_m2": 2.62, "asymmetry": 0.08, "isotope": "2H", "quadrupole_coupling_size_MHz": 0.181, "highest_NQR_line_MHz": 0.14}, "H8": {"Vzz_1e21_V_per_m2": 2.72, "asymmetry": 0.04, "isotope": "2H", "quadrupole_coupling_size_MHz": 0.188, "highest_NQR_line_MHz": 0.143}, "H9": {"Vzz_1e21_V_per_m2": 2.86, "asymmetry": 0.05, "isotope": "2H", "quadrupole_coupling_size_MHz": 0.197, "highest_NQR_line_MHz": 0.151}, "H10": {"Vzz_1e21_V_per_m2": 2.9, "asymmetry": 0.04, "isotope": "2H", "quadrupole_coupling_size_MHz": 0.2, "highest_NQR_line_MHz": 0.152}, "H11": {"Vzz_1e21_V_per_m2": 2.69, "asymmetry": 0.05, "isotope": "2H", "quadrupole_coupling_size_MHz": 0.186, "highest_NQR_line_MHz": 0.142}, "H12": {"Vzz_1e21_V_per_m2": 2.89, "asymmetry": 0.05, "isotope": "2H", "quadrupole_coupling_size_MHz": 0.199, "highest_NQR_line_MHz": 0.152}, "Cu": {"Vzz_1e21_V_per_m2": -14.1, "asymmetry": 0.58, "Vzz_axis": "at 85° to its shortest bond (to O)", "isotope": "63Cu", "quadrupole_coupling_size_MHz": 74.9, "highest_NQR_line_MHz": 39.5}, "C1": {"Vzz_1e21_V_per_m2": 3.31, "asymmetry": 0.77}, "C2": {"Vzz_1e21_V_per_m2": 2.93, "asymmetry": 0.17}, "C3": {"Vzz_1e21_V_per_m2": 3.61, "asymmetry": 0.43}, "C4": {"Vzz_1e21_V_per_m2": 3.19, "asymmetry": 0.35}, "C5": {"Vzz_1e21_V_per_m2": 3.27, "asymmetry": 0.09}, "C6": {"Vzz_1e21_V_per_m2": 3.38, "asymmetry": 0.83}, "C7": {"Vzz_1e21_V_per_m2": -2.29, "asymmetry": 0.83}, "C8": {"Vzz_1e21_V_per_m2": 2.88, "asymmetry": 0.4}, "C9": {"Vzz_1e21_V_per_m2": 4.11, "asymmetry": 0.14}, "C10": {"Vzz_1e21_V_per_m2": 3.9, "asymmetry": 0.16}, "C11": {"Vzz_1e21_V_per_m2": 2.61, "asymmetry": 0.47}, "C12": {"Vzz_1e21_V_per_m2": -2.31, "asymmetry": 0.85}, "C13": {"Vzz_1e21_V_per_m2": 2.85, "asymmetry": 0.18}, "C14": {"Vzz_1e21_V_per_m2": 3.09, "asymmetry": 0.12}, "C15": {"Vzz_1e21_V_per_m2": 2.82, "asymmetry": 0.14}, "C16": {"Vzz_1e21_V_per_m2": 2.99, "asymmetry": 0.17}, "O1": {"Vzz_1e21_V_per_m2": -11.1, "asymmetry": 0.77, "isotope": "17O", "quadrupole_coupling_size_MHz": 6.87, "highest_NQR_line_MHz": 1.89}, "O2": {"Vzz_1e21_V_per_m2": 10.7, "asymmetry": 0.82, "isotope": "17O", "quadrupole_coupling_size_MHz": 6.62, "highest_NQR_line_MHz": 1.8}, "O3": {"Vzz_1e21_V_per_m2": -12.4, "asymmetry": 0.51, "isotope": "17O", "quadrupole_coupling_size_MHz": 7.69, "highest_NQR_line_MHz": 2.21}, "Cl": {"Vzz_1e21_V_per_m2": 4.87, "asymmetry": 0.76, "isotope": "35Cl", "quadrupole_coupling_size_MHz": 9.62, "highest_NQR_line_MHz": 5.26}}}, "ground_state": {"method": "r²SCAN+rVV10", "program": "dft", "energy_above_hull_meV_per_atom": 198, "magnetic_order": "ferromagnetic", "kind_of_order_is_decided_in_this_method": false}, "notes_on_the_results": {"notes": ["By Löwdin's projections, Cu's d orbitals hold 9.30 electrons, and dxy + dx²−y² − (dxz + dyz)/2 − dz² is −0.57, with z along the axis of Vzz. These counts move charge from anions to cations, so they compare only between sites with like neighbours, and to about 0.03 electron. A positive imbalance makes Vzz more positive, but uneven p orbitals, which aren't counted, often outweigh it.", "Where the asymmetry is near 1, Vzz's sign and axis say little.", "The remaining notes are on the crystal's structure and ground state.", "Its volume ends 5% smaller than in the measured structure from which it began. The calculation leaves out thermal and zero-point expansion.", "The magnetic order is undecided, since the lowest states are too close to rank with confidence.", "The gap depends on the order: in r²SCAN+rVV10 and on the same k-points, another state, with opposed spins and no net moment, has a gap that is 0.05 eV wider."]}, "run_times": {"this_property": ["r²SCAN+rVV10 single point with electric field gradients (70 atoms, 60 k-points, spin-polarised): 76 s on 16 vCPUs (AMD EPYC).", "r²SCAN+rVV10 single point (70 atoms, 60 k-points, spin-polarised): 1.8 min on 16 vCPUs (AMD EPYC).", "Together these used 49 vCPU-minutes."]}}